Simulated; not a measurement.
{"formula": "RuSeS", "space_group": "Fdd2", "property": "elastic stiffness", "method": {"name": "r²SCAN, from the stresses under strains of about 1% with the atoms relaxed, at 0 K", "program": "dft", "known_error": "In our tests of r²SCAN on semiconductors and insulators without moments, the bulk modulus was typically 6% from the measured one (167 crystals), and the shear modulus 4%, mostly too high (57)."}, "notes": ["The constants are the independent ones, in Voigt's notation, with x along a and y in the plane of a and b.", "The first three moduli are a polycrystal's, as Hill's means of Reuss's and Voigt's bounds, and they give the sound speeds and the Debye temperature. The hydrostatic bulk modulus is a single crystal's, in the limit of zero pressure. The minimum conductivity is Cahill's estimate of what vibrations alone would carry in the same solid fully disordered, at high temperature, and isn't the crystal's.", "An elastically stable crystal can still have unstable vibrations."], "caution": "The crystal's structure or ground state is in some doubt; see the notes after the results.", "values": {"bulk_modulus_GPa": 151, "shear_modulus_GPa": 99.8, "young_modulus_GPa": 245, "poisson_ratio": 0.23, "elastically_stable": true, "elastic_constants_GPa": {"C11": 237, "C12": 62.0, "C13": 119, "C22": 366, "C23": 65.0, "C33": 270, "C44": 72.8, "C55": 121, "C66": 119}, "density_g_per_cm3": 6.94, "hydrostatic_bulk_modulus_GPa": 150, "bulk_modulus_bounds_GPa": [150, 152], "shear_modulus_bounds_GPa": [95.3, 104], "universal_anisotropy_index": 0.49, "bulk_over_shear_modulus": 1.51, "young_moduli_along_x_y_z_GPa": [182, 344, 207], "linear_compressibilities_along_x_y_z_per_TPa": [2.68, 1.92, 2.06], "longitudinal_sound_speed_km_per_s": 6.4, "transverse_sound_speed_km_per_s": 3.79, "mean_sound_speed_km_per_s": 4.2, "debye_temperature_K": 487, "minimum_lattice_thermal_conductivity_W_per_m_K": 1.2}, "structure": {"cell": {"a": 9.493, "b": 11.652, "c": 7.342}, "sites": [["Ru", "16b", 0.0038, 0.244, 0], ["Se", "16b", 0.1021, 0.0652, 0.5001], ["S", "16b", 0.1026, 0.0585, 0.9997]], "relaxed_in": "r²SCAN", "starting_structure": "a calculated one from the Alexandria database"}, "ground_state": {"method": "r²SCAN", "program": "dft", "energy_above_hull_meV_per_atom": 64, "magnetic_order": "none"}, "notes_on_the_results": {"notes": ["The remaining notes are on the crystal's structure and ground state.", "Another structure of this formula, one from the Materials Project in space group P2_13, lies 45 meV per atom below the crystal.", "At its size, the gap in r²SCAN is typically 20 to 40% too narrow, by our tests, and can be under half the real one."]}, "run_times": {"this_property": ["r²SCAN relaxation in a fixed cell for the elastic constants, 6 runs (12 atoms, 288 k-points): from 42 s to 1.9 min (both of those: 5 steps) on 16 vCPUs (Intel Xeon), summing to 7.1 min."]}}